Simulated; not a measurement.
{"formula": "LaNi4Rh", "space_group": "Cmmm", "property": "surface energy and work function", "of": {"face": "(0 1 0)", "terminations": ["Ni, with 2 Ni at 0.62 Å beneath it as cut", "LaRh, with Ni at 1.64 Å beneath it as cut"]}, "method": {"name": "r²SCAN on a slab", "program": "dft", "known_error": "In our r²SCAN tests on four faces of Fe and Ni, work functions were 0.25 to 1.0 eV too low, and Fe's mean surface energy matched measurement; other magnets' are untested."}, "notes": ["The slab was started in the crystal's magnetic order, and no other was tried at the face.", "The surface stress is rough: in our test on one face of a metal, it went from 0.8 to 1.9 N/m with the mesh and the thickness.", "The moments are sizes, for each element's outermost atoms, however deep those lie. Each is within a sphere whose radius is about 0.4 of its atom's shortest bond, so a change in that bond at the face changes the value by that alone.", "The cut breaks 36.0 La–Ni (2.88 to 3.25 Å) and 20.6 Ni–Rh (2.57 to 2.58 Å) bonds per nm², for the two new faces together.", "The slab's two sides differ, so its energy and stress are their means, and any pair of numbers is in the order of the terminations.", "The slab is bare and stoichiometric. A learned potential (PET-OMat) chose its cut and starting positions, from which r²SCAN relaxed it, with its middle held. A reconstruction may have been missed, and no other thickness was tried.", "The remaining notes are on the crystal's structure and ground state.", "r²SCAN can give a metal moments that are too large, or that the real one lacks, and can choose the wrong order."], "structure": {"cell": {"a": 4.885, "b": 9.048, "c": 3.984}, "sites": [["La", "2a", 0, 0, 0], ["Ni", "4f", 0.25, 0.25, 0.5], ["Ni", "4i", 0, 0.3186, 0], ["Rh", "2c", 0.5, 0, 0.5]], "relaxed_in": "r²SCAN", "starting_structure": "a calculated one from the Materials Project", "slab": {"atoms": 18, "thickness_A": 13.6, "surface_cell": {"a": 3.98, "b": 4.89, "gamma": 90.0}}}, "values": {"mean_surface_energy_J_per_m2": 1.73, "work_function_eV": [4.91, 3.29], "mean_tensile_surface_stress_averaged_over_directions_N_per_m": 1.7, "outer_atoms_move_out_from_slab_middle_A": [{"Ni": -0.22}, {"La": -0.04, "Rh": -0.07}], "moment_within_spheres_of_topmost_atoms_μB": [{"Ni": 0.74, "Rh": 0.51}, {"Ni": 0.52, "Rh": 0.25}], "their_moment_within_spheres_in_the_crystal_μB": [{"Ni": 0.52, "Rh": 0.36}, {"Ni": 0.52, "Rh": 0.36}]}, "ground_state": {"method": "r²SCAN", "program": "dft", "energy_above_hull_meV_per_atom": 6, "magnetic_order": "ferromagnetic"}, "run_times": {"this_property": ["The learned potential PET-OMat, first guess at the structure, which DFT may not use (6 atoms): 10 s on 4 vCPUs (AMD EPYC).", "The learned potential PET-OMat, screening and relaxations of candidate slabs, 3 runs (at most 96 atoms): from 41 s (1 face) to 2.3 min (12 faces) on 16 vCPUs, summing to 3.6 min.", "r²SCAN relaxation in a fixed cell, 4 runs (spin-polarised, cell with vacuum): from 56 s (18 atoms, 64 k-points, 5 steps) to 4.3 min (36 atoms, 36 k-points, 5 steps) on 16 vCPUs, summing to 11 min.", "r²SCAN single point, 8 runs (spin-polarised): from 38 s (6 atoms, 2,464 k-points) to 6.5 min (36 atoms, 81 k-points, cell with vacuum) on 16 vCPUs (Intel Xeon), summing to 17 min.", "Together these used 8.6 vCPU-hours.", "These runs were for 4 cuts of its faces together."]}}